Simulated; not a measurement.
{"material": "P-3m1 PdTe₂(0001) on Pnma NiSi(001)", "family": "joints between two conductors", "design": {"substrate": "NiSi", "film": "PdTe2", "fit": 1}, "method": "One abrupt interface between two stoichiometric slabs in vacuum, at 0 K, with the film strained to the substrate. Indices are on the axes of each space group's standard setting. Each crystal was relaxed beforehand in r²SCAN+rVV10 in VASP. The learned potential PET-MAD ranked its faces and endings, and with D3 chose the arrangement, and but for magnetic metals and some other magnets set the film's thinning and inner displacements and each slab's far face, which DFT holds as they are. r²SCAN+rVV10 in our DFT code (PAW, 480 eV, dipole correction) relaxed up to 6 Å on each side of the interface, and the same atoms of each slab alone, for up to three pairs of endings. The values are those of the pair with the highest work of separation less the cost of its two cuts, which is the potential's less what the bare slabs gain in DFT.", "check_against_measurements": {"summary": "The works were compared with published values for 30 pairs. The 6 pairs of solid elements, whose values rest on estimated surface energies, were 0.27 J/m² off (root mean square), but the 24 of a metal on a carbide, nitride or boride, mostly measured as liquid drops and then raised by 28% (the median by which the solid metals' calculated surface energies exceed their liquids' measured surface tensions), were 1.3 J/m² too high on average, and their differences hardly beat predicting none (1.15 against 1.26 J/m²). The work functions of 41 faces, nearly all of elements, were 0.31 eV off, and 0.11 eV too low on average. Works between other compounds, and the distance, are unchecked. About a fifth of the library was added after this comparison: most of its magnets, ordered alloys and semimetals, every crystal of over 24 atoms, and those with Pr, Nd or a noble gas.", "properties": {"work of separation": {"bar": "missed, with an error in a change of 1.18 J/m², against a bar of 0.45 and 1.44 for predicting no change", "least_change_taken_as_resolved": "1.45 J/m²"}, "contact potential": {"bar": "missed, with an error in a change of 0.41 eV, against a bar of 0.30 and 0.82 for predicting no change", "least_change_taken_as_resolved": "0.45 eV"}}}, "warnings": ["Nothing tests how far the two crystals would react in time, or whether this interface could be grown. Other faces, endings or oxygen contents can give very different values."], "substrate": {"formula": "NiSi", "space_group": "Pnma", "lattice_lengths_A": [5.109, 3.329, 5.567], "face": "(001)", "cells_in_the_ending": 1, "outer_planes_before_relaxing": "Si, Ni at 0.6 Å, Ni at 1.3 Å, Si at 1.9 Å", "on_the_relaxed_bare_face": "each element's outermost atom lies at a depth of 0.0 Å for Si and 0.7 Å for Ni", "bare_work_function_eV": 4.61}, "film": {"formula": "PdTe2", "space_group": "P-3m1", "lattice_lengths_A": [4.056, 4.056, 5.169], "face": "(0001)", "cells_in_the_ending": 1, "outer_planes_before_relaxing": "Te, Pd at 1.4 Å, Te at 2.7 Å", "on_the_relaxed_bare_face": "each element's outermost atom lies at a depth of 0.0 Å for Te and 1.3 Å for Pd", "note": "The lattice lengths are the unstrained crystal's, and the bare levels the strained film's.", "bare_work_function_eV": 4.88}, "fit": "8 cells of PdTe₂(0001) on 7 of NiSi(001), with [14-50] along [2-10], in 119.0 Å² and 212 atoms; the film is strained by +4.6% and −0.1% in the plane and −2.6% along its normal", "values": {"work_of_separation_J_per_m2": 1.38, "shortest_distance_across_A": 2.47, "contact_potential_eV": 0.27}, "standard_errors": {}, "definitions": {"work_of_separation_J_per_m2": "The energy to part the interface into two relaxed slabs, with the film still strained.", "shortest_distance_across_A": "The shortest distance between an atom of the substrate and one of the film.", "contact_potential_eV": "The film's work function less the substrate's, on the bare faces that join."}, "search": ["the learned potential PET-MAD, with D3's dispersion, relaxed 32 placings, and has a work of separation of 1.42 J/m² for this one", "NiSi ends, before relaxing and in one cell of its face, in Si, Ni at 0.6 Å, Ni at 1.3 Å, Si at 1.9 Å", "PdTe₂ ends, before relaxing and in one cell of its face, in Te, Pd at 1.4 Å, Te at 2.7 Å"], "other_endings": [], "bonding": "shortest distance across 2.47 Å (Pd–Si, the film's atom first); contacts within 1.17 times their covalent radii and 0.7 Å of both atoms' shortest: Pd–Si 0.8 per nm² at 2.47 Å, Te–Ni 6.7 per nm² at 2.51–2.98 Å, Te–Si 5.9 per nm² at 2.57–2.82 Å", "structure": {"cell_A": [[3.329, 10.218, 0.0], [-9.986, 5.109, 0.0], [0.0, 0.0, 40.32]], "symbols": "Si Ni Ni Si Si Ni Ni Si Si Ni Ni Si Si Ni Ni Si Si Ni Ni Si Si Ni Ni Si Si Ni Ni Si Si Ni Ni Si Si Ni Ni Si Si Ni Ni Si Si Ni Ni Si Si Ni Ni Si Si Ni Ni Si Si Ni Ni Si Si Ni Ni Si Si Ni Ni Si Si Ni Ni Si Si Ni Ni Si Si Ni Ni Si Si Ni Ni Si Si Ni Ni Si Si Ni Ni Si Si Ni Ni Si Si Ni Ni Si Si Ni Ni Si Si Ni Ni Si Si Ni Ni Si Si Ni Ni Si Si Ni Ni Si Si Ni Ni Si Si Ni Ni Si Si Ni Ni Si Si Ni Ni Si Si Ni Ni Si Si Ni Ni Si Te Pd Te Te Pd Te Te Pd Te Te Pd Te Te Pd Te Te Pd Te Te Pd Te Te Pd Te Te Pd Te Te Pd Te Te Pd Te Te Pd Te Te Pd Te Te Pd Te Te Pd Te Te Pd Te Te Pd Te Te Pd Te Te Pd Te Te Pd Te Te Pd Te Te Pd Te Te Pd Te Te Pd Te", "substrate_atoms": 140, "positions_from_the_learned_potential_A": [[-4.16, 6.04, 6.54], [-5.83, 7.53, 6.95], [-5.82, 10.13, 7.61], [-4.16, 8.57, 8.09], [-5.82, 6.72, 9.11], [-4.16, 5.13, 9.66], [-4.16, 7.71, 10.32], [-5.82, 9.3, 10.92], [-4.16, 6.02, 11.83], [-5.82, 7.62, 12.42], [-5.82, 10.18, 13.11], [-4.16, 8.58, 13.69], [-5.82, 6.74, 14.59], [-4.17, 5.14, 15.22], [-4.16, 7.66, 15.86], [-5.76, 9.28, 16.45], [-4.26, 5.89, 17.47], [-5.59, 7.64, 18.01], [-5.66, 10.13, 18.61], [-4.28, 8.49, 19.74], [-4.16, 11.15, 6.54], [-5.83, 12.64, 6.95], [-9.15, 5.02, 7.61], [-4.16, 13.68, 8.09], [-5.82, 11.83, 9.11], [-4.16, 10.24, 9.66], [-4.16, 12.82, 10.32], [-5.82, 14.41, 10.92], [-4.16, 11.13, 11.83], [-5.82, 12.73, 12.42], [-9.15, 5.07, 13.11], [-4.16, 13.69, 13.69], [-5.85, 11.86, 14.6], [-4.15, 10.28, 15.17], [-4.2, 12.84, 15.83], [-5.83, 14.43, 16.47], [-4.2, 11.22, 17.33], [-6.01, 12.72, 17.88], [-8.87, 4.96, 18.65], [-4.2, 13.34, 19.06], [-0.83, 6.04, 6.54], [-2.5, 7.53, 6.95], [-2.5, 10.13, 7.61], [-0.83, 8.57, 8.09], [-2.5, 6.72, 9.11], [-0.83, 5.13, 9.66], [-0.83, 7.71, 10.32], [-2.5, 9.3, 10.92], [-0.83, 6.02, 11.83], [-2.5, 7.62, 12.42], [-2.5, 10.18, 13.11], [-0.83, 8.58, 13.69], [-2.5, 6.74, 14.61], [-0.83, 5.17, 15.21], [-0.84, 7.71, 15.9], [-2.57, 9.24, 16.49], [-0.79, 6.08, 17.44], [-2.77, 7.58, 18.08], [-2.78, 10.09, 18.67], [-0.94, 8.66, 18.7], [-0.83, 11.15, 6.54], [-2.5, 12.64, 6.95], [-5.82, 5.02, 7.61], [-4.16, 3.46, 8.09], [-2.5, 11.83, 9.11], [-0.83, 10.24, 9.66], [-4.16, 2.6, 10.32], [-5.82, 4.19, 10.92], [-0.83, 11.13, 11.83], [-2.5, 12.73, 12.42], [-5.82, 5.07, 13.11], [-4.16, 3.47, 13.69], [-2.49, 11.86, 14.61], [-0.87, 10.23, 15.22], [-4.15, 2.56, 15.85], [-5.85, 4.17, 16.42], [-0.94, 11.07, 17.42], [-2.45, 12.67, 17.82], [-6.06, 4.85, 18.66], [-4.17, 3.63, 18.96], [-7.49, 6.04, 6.54], [-9.15, 7.53, 6.95], [0.83, 5.02, 7.61], [-7.49, 8.57, 8.09], [-9.15, 6.72, 9.11], [-7.49, 5.13, 9.66], [-7.49, 7.71, 10.32], [0.83, 4.19, 10.92], [-7.49, 6.02, 11.83], [-9.15, 7.62, 12.42], [0.83, 5.07, 13.11], [-7.49, 8.58, 13.69], [-9.15, 6.75, 14.63], [-7.49, 5.17, 15.21], [-7.44, 7.72, 15.86], [0.83, 4.18, 16.44], [-7.39, 6.16, 17.47], [-9.12, 7.62, 17.91], [0.86, 5.01, 18.64], [-7.39, 8.6, 18.98], [-7.49, 11.15, 6.54], [0.83, 7.53, 6.95], [0.83, 10.13, 7.61], [2.5, 8.57, 8.09], [0.83, 6.72, 9.11], [-7.49, 10.24, 9.66], [2.5, 7.71, 10.32], [0.83, 9.3, 10.92], [-7.49, 11.13, 11.83], [0.83, 7.62, 12.42], [0.83, 10.18, 13.11], [2.5, 8.58, 13.69], [0.83, 6.74, 14.61], [-7.47, 10.25, 15.21], [2.47, 7.69, 15.85], [0.84, 9.28, 16.47], [-7.45, 11.04, 17.4], [0.96, 7.59, 18.03], [0.74, 10.14, 18.6], [2.53, 8.91, 19.08], [-0.83, 0.94, 6.54], [-2.5, 2.42, 6.95], [-2.5, 5.02, 7.61], [-0.83, 3.46, 8.09], [-2.5, 1.61, 9.11], [2.5, 10.24, 9.66], [-0.83, 2.6, 10.32], [-2.5, 4.19, 10.92], [-0.83, 0.91, 11.83], [-2.5, 2.51, 12.42], [-2.5, 5.07, 13.11], [-0.83, 3.47, 13.69], [-2.5, 1.62, 14.62], [2.5, 10.26, 15.24], [-0.84, 2.56, 15.89], [-2.49, 4.18, 16.43], [-0.78, 0.93, 17.59], [-2.57, 2.47, 17.91], [-2.4, 5.03, 18.58], [-0.84, 3.42, 19.01], [-0.81, 5.37, 33.78], [-0.56, 7.74, 32.47], [1.35, 6.28, 31.17], [-0.88, 5.47, 28.78], [-0.63, 7.83, 27.46], [1.29, 6.37, 26.15], [-0.93, 5.66, 23.84], [-0.66, 7.83, 22.21], [1.23, 6.32, 20.87], [-6.63, 9.84, 33.78], [-6.38, 12.21, 32.47], [-4.47, 10.75, 31.17], [-6.71, 9.94, 28.78], [-6.45, 12.3, 27.46], [-4.53, 10.84, 26.15], [-6.73, 10.13, 23.78], [-6.52, 12.41, 22.39], [-4.62, 11.28, 20.75], [-3.31, 2.18, 33.78], [-3.06, 4.55, 32.47], [-1.14, 3.09, 31.17], [-3.38, 2.27, 28.78], [-3.12, 4.64, 27.46], [-1.21, 3.18, 26.15], [-3.52, 2.22, 23.9], [-3.16, 4.7, 22.59], [-1.2, 3.17, 21.52], [-9.13, 6.65, 33.78], [1.1, 3.91, 32.47], [-6.97, 7.56, 31.17], [-9.2, 6.74, 28.78], [1.04, 4.0, 27.46], [-7.03, 7.65, 26.15], [-9.27, 6.81, 24.07], [0.99, 4.13, 22.65], [-7.19, 7.76, 21.39], [-4.97, 6.01, 33.78], [-4.72, 8.38, 32.47], [-2.81, 6.92, 31.17], [-5.04, 6.1, 28.78], [-4.79, 8.47, 27.46], [-2.87, 7.01, 26.15], [-4.97, 6.24, 23.86], [-4.86, 8.6, 22.17], [-2.55, 6.55, 20.62], [1.69, 8.56, 33.78], [-1.39, 0.72, 32.47], [-6.13, 14.58, 31.17], [1.62, 8.66, 28.78], [-1.46, 0.81, 27.46], [-6.2, 14.67, 26.15], [1.46, 8.65, 23.77], [-1.55, 0.81, 22.6], [-6.25, 14.86, 21.24], [-4.14, 13.03, 33.78], [-7.22, 5.19, 32.47], [-5.3, 3.73, 31.17], [-4.21, 13.13, 28.78], [-7.28, 5.28, 27.46], [-5.37, 3.81, 26.15], [-4.27, 13.17, 23.83], [-7.32, 5.38, 22.67], [-5.38, 4.02, 21.21], [-2.47, 9.2, 33.78], [-2.22, 11.58, 32.47], [-0.31, 10.11, 31.17], [-2.54, 9.3, 28.78], [-2.29, 11.66, 27.46], [-0.37, 10.2, 26.15], [-2.63, 9.31, 23.45], [-2.36, 11.75, 22.32], [-0.38, 10.24, 20.94]], "relaxed_positions_A": [[-4.16, 6.04, 6.54], [-5.83, 7.53, 6.95], [-5.82, 10.13, 7.61], [-4.16, 8.57, 8.09], [-5.82, 6.72, 9.11], [-4.16, 5.13, 9.66], [-4.16, 7.71, 10.32], [-5.82, 9.3, 10.92], [-4.16, 6.02, 11.83], [-5.82, 7.62, 12.42], [-5.82, 10.18, 13.11], [-4.16, 8.58, 13.69], [-5.82, 6.74, 14.61], [-4.16, 5.14, 15.22], [-4.16, 7.66, 15.88], [-5.76, 9.28, 16.47], [-4.24, 5.89, 17.48], [-5.55, 7.65, 18.04], [-5.67, 10.14, 18.63], [-4.32, 8.49, 19.81], [-4.16, 11.15, 6.54], [-5.83, 12.64, 6.95], [-9.15, 5.02, 7.61], [-4.16, 13.68, 8.09], [-5.82, 11.83, 9.11], [-4.16, 10.24, 9.66], [-4.16, 12.82, 10.32], [-5.82, 14.41, 10.92], [-4.16, 11.13, 11.83], [-5.82, 12.73, 12.42], [-9.15, 5.07, 13.11], [-4.16, 13.69, 13.69], [-5.84, 11.86, 14.62], [-4.14, 10.27, 15.18], [-4.18, 12.85, 15.83], [-5.83, 14.44, 16.48], [-4.2, 11.24, 17.35], [-5.98, 12.74, 17.89], [-8.87, 4.98, 18.65], [-4.19, 13.38, 19.1], [-0.83, 6.04, 6.54], [-2.5, 7.53, 6.95], [-2.5, 10.13, 7.61], [-0.83, 8.57, 8.09], [-2.5, 6.72, 9.11], [-0.83, 5.13, 9.66], [-0.83, 7.71, 10.32], [-2.5, 9.3, 10.92], [-0.83, 6.02, 11.83], [-2.5, 7.62, 12.42], [-2.5, 10.18, 13.11], [-0.83, 8.58, 13.69], [-2.49, 6.74, 14.63], [-0.83, 5.15, 15.22], [-0.84, 7.7, 15.91], [-2.57, 9.23, 16.52], [-0.79, 6.07, 17.49], [-2.81, 7.62, 18.15], [-2.78, 10.11, 18.69], [-0.94, 8.62, 18.83], [-0.83, 11.15, 6.54], [-2.5, 12.64, 6.95], [-5.82, 5.02, 7.61], [-4.16, 3.46, 8.09], [-2.5, 11.83, 9.11], [-0.83, 10.24, 9.66], [-4.16, 2.6, 10.32], [-5.82, 4.19, 10.92], [-0.83, 11.13, 11.83], [-2.5, 12.73, 12.42], [-5.82, 5.07, 13.11], [-4.16, 3.47, 13.69], [-2.49, 11.86, 14.61], [-0.88, 10.22, 15.24], [-4.15, 2.55, 15.86], [-5.84, 4.17, 16.44], [-0.94, 11.07, 17.45], [-2.45, 12.68, 17.85], [-6.05, 4.88, 18.66], [-4.17, 3.59, 19.02], [-7.49, 6.04, 6.54], [-9.15, 7.53, 6.95], [0.83, 5.02, 7.61], [-7.49, 8.57, 8.09], [-9.15, 6.72, 9.11], [-7.49, 5.13, 9.66], [-7.49, 7.71, 10.32], [0.83, 4.19, 10.92], [-7.49, 6.02, 11.83], [-9.15, 7.62, 12.42], [0.83, 5.07, 13.11], [-7.49, 8.58, 13.69], [-9.16, 6.75, 14.64], [-7.49, 5.17, 15.22], [-7.46, 7.72, 15.86], [0.83, 4.19, 16.47], [-7.37, 6.22, 17.52], [-9.12, 7.63, 17.93], [0.9, 5.02, 18.67], [-7.38, 8.58, 19.02], [-7.49, 11.15, 6.54], [0.83, 7.53, 6.95], [0.83, 10.13, 7.61], [2.5, 8.57, 8.09], [0.83, 6.72, 9.11], [-7.49, 10.24, 9.66], [2.5, 7.71, 10.32], [0.83, 9.3, 10.92], [-7.49, 11.13, 11.83], [0.83, 7.62, 12.42], [0.83, 10.18, 13.11], [2.5, 8.58, 13.69], [0.82, 6.74, 14.62], [-7.47, 10.25, 15.22], [2.46, 7.69, 15.86], [0.82, 9.29, 16.48], [-7.44, 11.07, 17.42], [0.94, 7.6, 18.04], [0.74, 10.12, 18.61], [2.54, 8.88, 19.1], [-0.83, 0.94, 6.54], [-2.5, 2.42, 6.95], [-2.5, 5.02, 7.61], [-0.83, 3.46, 8.09], [-2.5, 1.61, 9.11], [2.5, 10.24, 9.66], [-0.83, 2.6, 10.32], [-2.5, 4.19, 10.92], [-0.83, 0.91, 11.83], [-2.5, 2.51, 12.42], [-2.5, 5.07, 13.11], [-0.83, 3.47, 13.69], [-2.5, 1.62, 14.63], [2.49, 10.26, 15.25], [-0.85, 2.56, 15.9], [-2.49, 4.17, 16.47], [-0.78, 0.94, 17.63], [-2.57, 2.46, 17.93], [-2.43, 5.03, 18.6], [-0.83, 3.45, 19.04], [-0.83, 5.34, 33.89], [-0.58, 7.71, 32.58], [1.34, 6.25, 31.28], [-0.9, 5.44, 28.89], [-0.64, 7.8, 27.57], [1.27, 6.34, 26.26], [-0.92, 5.64, 23.89], [-0.63, 7.77, 22.19], [1.27, 6.25, 20.95], [-6.65, 9.81, 33.89], [-6.4, 12.19, 32.58], [-4.49, 10.72, 31.28], [-6.72, 9.91, 28.89], [-6.47, 12.27, 27.57], [-4.55, 10.81, 26.26], [-6.68, 10.1, 23.83], [-6.48, 12.38, 22.43], [-4.57, 11.33, 20.73], [-3.32, 2.15, 33.89], [-3.07, 4.52, 32.58], [-1.16, 3.06, 31.28], [-3.39, 2.24, 28.89], [-3.14, 4.61, 27.57], [-1.22, 3.15, 26.26], [-3.49, 2.18, 23.99], [-3.13, 4.66, 22.67], [-1.19, 3.14, 21.57], [-9.15, 6.62, 33.89], [1.09, 3.88, 32.58], [-6.98, 7.53, 31.28], [-9.22, 6.71, 28.89], [1.02, 3.97, 27.57], [-7.05, 7.62, 26.26], [-9.26, 6.79, 24.13], [1.0, 4.09, 22.71], [-7.21, 7.7, 21.43], [-4.99, 5.98, 33.89], [-4.74, 8.35, 32.58], [-2.82, 6.89, 31.28], [-5.06, 6.08, 28.89], [-4.81, 8.44, 27.57], [-2.89, 6.98, 26.26], [-4.94, 6.23, 23.92], [-4.87, 8.5, 22.22], [-2.55, 6.46, 20.66], [1.67, 8.53, 33.89], [-1.41, 0.69, 32.58], [-6.15, 14.56, 31.28], [1.6, 8.63, 28.89], [-1.48, 0.78, 27.57], [-6.22, 14.64, 26.26], [1.47, 8.62, 23.8], [-1.52, 0.79, 22.68], [-6.25, 14.85, 21.26], [-4.16, 13.0, 33.89], [-7.23, 5.16, 32.58], [-5.32, 3.7, 31.28], [-4.23, 13.1, 28.89], [-7.3, 5.25, 27.57], [-5.38, 3.79, 26.26], [-4.24, 13.12, 23.87], [-7.32, 5.36, 22.77], [-5.34, 3.99, 21.3], [-2.49, 9.17, 33.89], [-2.24, 11.55, 32.58], [-0.33, 10.08, 31.28], [-2.56, 9.27, 28.89], [-2.31, 11.64, 27.57], [-0.39, 10.17, 26.26], [-2.64, 9.24, 23.41], [-2.33, 11.72, 22.39], [-0.33, 10.27, 21.02]], "largest_force_eV_per_A": 0.033}, "run_times": ["structure search with the learned potential PET-MAD and D3 (212 atoms): 395 s on 16 vCPUs (AMD EPYC).", "r²SCAN+rVV10 relaxation of a slab in our DFT code, 3 runs (72 to 212 atoms): 72 to 1,013 s each on 16 vCPUs (AMD EPYC).", "r²SCAN+rVV10 single point of a slab in our DFT code (212 atoms): 481 s on 60 vCPUs (Intel Xeon).", "r²SCAN+rVV10 single point of a slab in our DFT code, 2 runs (72 to 140 atoms): 170 to 293 s each on 16 vCPUs (AMD EPYC)."]}